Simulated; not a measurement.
{"formula": "LaAu2Al2", "space_group": "P4/nmm", "property": "optical response and colour of a metal", "method": {"name": "r²SCAN", "program": "dft", "known_error": "In our tests on 21 metals, its reflectance near 633 nm missed the measured one by 4 percentage points in the median, but by 19 to 28 in copper, TiN and AuAl₂, and in an earlier test by 38 in VN."}, "notes": ["The spectrum is that of independent particles, without local fields or spin–orbit coupling. The free electrons' damping isn't calculated, but taken as 0.1 eV. The transitions between bands are smeared by 0.1 eV, and their lifetimes, which would smooth peaks and dips, are left out.", "A reflectance is a flat surface's at normal incidence, and the colour is that of its mirror reflection in daylight. They and ε are means over polarisations. The film is free-standing and has that mean ε, and the sunlight is AM1.5G. The sphere is far smaller than the wavelength, and a value for a range is a mean over photon energy. The dip is the lowest clear local minimum from 390 to 750 nm, and its place is only rough.", "r²SCAN puts the filled d bands of Au too high, so any transitions from them begin too low, in a true metal by some tenths of an eV. r²SCAN misplaces the f levels of La, so the transitions from or to them are unreliable.", "The lowest plasmon is taken as the first energy at which ε₁ rises through zero with an ε₂ under 2, or under 5 if that zero is sharp. The strongest peak of energy loss can lie far higher. Over 8 eV ε₁ often grazes zero, so the plasmon can be many eV wide, and another zero could have counted. Its energy hasn't been tested against measurement."], "structure": {"origin_choice": 2, "cell": {"a": 4.457, "c": 10.473}, "sites": [["La", "2c", 0.25, 0.25, 0.2496], ["Au", "2a", 0.75, 0.25, 0], ["Au", "2c", 0.25, 0.25, 0.629], ["Al", "2b", 0.75, 0.25, 0.5], ["Al", "2c", 0.25, 0.25, 0.8714]], "relaxed_in": "r²SCAN", "starting_structure": "a calculated one, made by putting other elements into a structure from the Materials Project or the Crystallography Open Database and relaxing it with the learned potential PET-OMat"}, "values": {"unscreened_plasma_energy_of_free_electrons_eV": 4.88, "least_unscreened_plasma_energy_over_polarisations_eV": 3.7, "polarisation_of_plasmon_and_onset": "across c", "lowest_plasmon_eV": 12.1, "interband_onset_eV": null, "reflectance_percent": {"450 nm": 51, "550 nm": 52, "633 nm": 52, "650 nm": 55}, "permittivity_at_633_nm": {"ε1": -3.2, "ε2": 13}, "dip_in_reflectance": {"wavelength_nm": 600, "reflectance_percent": 48}, "interband_ε2": {"0.5 eV": 53, "0.75 eV": 32, "1 eV": 31, "1.25 eV": 24, "1.5 eV": 18, "2 eV": 12, "3 eV": 7.3, "5 eV": 8.7}, "plasmonic_quality_−ε1/ε2_at_633_nm": 0.25, "colour_CIELAB": {"L*": 77, "a*": -3, "b*": 0, "C*": 3}, "sunlight_absorbed_by_an_opaque_piece_percent": 39, "daylight_through_a_10_nm_film_percent": 30, "width_of_hyperbolic_range_eV": 0.0, "absorption_of_a_small_sphere_in_water_um2_per_um3": {"400 to 700 nm": 23, "700 to 1350 nm": 6.1}, "mean_interband_ε2_from_800_to_2500_nm": 30}, "ground_state": {"method": "r²SCAN", "program": "dft", "energy_above_hull_meV_per_atom": 0, "magnetic_order": "none"}, "notes_on_the_results": {"notes": ["The free electrons' plasma energy is 4.88 eV (5.4 across c and 3.7 along c). The plasmon is given for light polarised across c, where the crystal conducts best. That polarisation's ε₁ first rises through zero at 3.24 eV, but with an ε₂ of 6.2 that is too damped to count as a plasmon. The lowest zero that is sharp, or has little loss, is the plasmon at 12.10 eV.", "Up to 8 eV, the mean ε₂ of the transitions between bands has a local peak of 10 at 4.2 eV. For light polarised across c, the ε₂ of the transitions between bands is already over 1 at 0.3 eV, the lowest energy that is looked at, so no onset is given. A clear window, in which it stays under 1 just above the plasmon, is looked for only where the plasmon lies under 5 eV.", "At 633 nm, depending on the polarisation, it reflects 53% across c and 50% along c, a contrast of 3 points.", "Between 0.5 and 5 eV, a small sphere of it in water absorbs with its most prominent peak at 3.08 eV, where its cross-section for each volume is 42 μm² per μm³ and ε is −1.9 + 6.7i for the polarisation that absorbs most. By 5 eV that cross-section has risen further, to 61. The sphere's plasmon needs ε₁ near −3.5 and a small ε₂.", "From 4.24 eV to 5.03 eV, ε₁ is negative for one polarisation and positive for another, and that is the widest of several such stretches. But to count as hyperbolic it has to be larger in size than ε₂ in both, and no such range is 0.05 eV wide. Within that stretch it comes nearest at 4.84 eV, where ε is −2.5 + 8.2i across c and 1.7 + 9.2i along c."]}, "run_times": {"this_property": ["r²SCAN single point with independent-particle optics (10 atoms, 294 k-points, 84 empty bands, k·p interpolation between the k-points): 24 min on 4 vCPUs (AMD EPYC)."]}}